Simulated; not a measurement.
{"formula": "SrZn(SeO3)2", "space_group": "P2_1/c", "property": "refractive index and optical absorption", "method": {"name": "r²SCAN by independent particles, moved to HSE06's gap, without excitons, local fields, phonons or spin–orbit coupling", "program": "dft", "known_error": "In our tests on 54 crystals with direct gaps over 1.2 eV, it missed the refractive index measured below the gap by 3% on average, while Abbe numbers were about a quarter too high, and absorption near the edge was often only half the measured."}, "notes": ["Coordinates of k are in the reciprocal axes of the conventional cell.", "The remaining notes are on the crystal's structure and ground state.", "The gap in r²SCAN is typically 20 to 30% too narrow, by our tests."], "values": {"refractive_index_at_long_wavelengths": 1.77, "electronic_permittivity": 3.14, "refractive_index_at_589_nm": 1.8, "birefringence_at_long_wavelengths": 0.006, "birefringence_at_589_nm": 0.006, "abbe_number": 41, "onset_of_direct_absorption_at_1_per_μm_eV": 6.01, "onset_above_band_gap_eV": 0.09, "onset_of_direct_absorption_at_10_per_μm_eV": 6.27, "direct_absorption_at_589_nm_per_μm": 0, "efficiency_of_an_ideal_solar_cell_0.5_μm_thick_by_direct_absorption_percent": 0.0}, "structure": {"cell": {"a": 4.511, "b": 14.936, "c": 10.025, "beta": 111.47}, "sites": [["Sr", "4e", 0.215, 0.1172, 0.4562], ["Zn", "4e", 0.0065, 0.1495, 0.7716], ["Se", "4e", 0.1295, 0.6949, 0.4394], ["Se", "4e", 0.4718, 0.504, 0.7221], ["O", "4e", 0.0828, 0.2113, 0.9506], ["O", "4e", 0.1006, 0.5186, 0.727], ["O", "4e", 0.1589, 0.1839, 0.2211], ["O", "4e", 0.2246, 0.6938, 0.9263], ["O", "4e", 0.3326, 0.5363, 0.1099], ["O", "4e", 0.4192, 0.115, 0.752]], "relaxed_in": "r²SCAN", "starting_structure": "a measured one from the Crystallography Open Database"}, "ground_state": {"method": "r²SCAN", "program": "dft", "energy_above_hull_meV_per_atom": 0, "magnetic_order": "none"}, "notes_on_the_results": {"notes": ["Every transition is moved up by 1.08 eV, which makes the least direct gap 5.98 eV, as in HSE06. The band gap in HSE06 is 5.92 eV, and without phonons nothing is absorbed between the two.", "The transition across r²SCAN's least direct gap, at a point near k = (0.32, 0.14, 0.13), is weak: its Kane energy 2|p|²/m is 0.06 eV, as a mean over polarisations. That is summed over the 2 transitions within about 0.03 eV of the lowest. The first transition at that point whose mean Kane energy is 1 eV or more lies 0.71 eV higher.", "The polarisations' onsets lie close together: their spread, from where one reaches 1 per μm to where all do, is 0.05 eV.", "Up to 13 eV, the mean ε₂, smoothed, has peaks of 3.8 at 7.0 eV, 2.7 at 9.3 eV and 3.8 at 12.2 eV.", "The onsets share the error of HSE06's gap. In our tests on crystals other than halides to which it gave 4 to 6 eV, HSE06 missed 14 measured band gaps by 0.4 eV on average, nearly always too narrow, and 28 edges of absorption by as much, either way."]}, "run_times": {"this_property": ["HSE06 single point with band energies (40 atoms, 8 k-points, bands at 8 k-points): 92 s on 16 vCPUs (AMD EPYC).", "r²SCAN single point with independent-particle optics, 2 runs (40 atoms, 36 k-points): 36 s (1 k-point for the optics, 100 empty bands) and 32 min (149 empty bands) on 16 vCPUs (AMD EPYC).", "Together these used 9.0 vCPU-hours."]}}